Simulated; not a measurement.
{"formula": "LiReO3", "space_group": "R3c", "property": "orbital make-up of the electronic states", "method": {"name": "r²SCAN, with Löwdin's projections of the states", "program": "our DFT code", "known_error": "In our tests on 61 crystals, our DFT code and VASP agreed within 0.05 eV on a centre and 1 point on a share nine times in ten, but another choice of orbitals often changes a share by 10 to 60% of itself, and typically moves a centre by 0.1 eV, or by 0.3 for an early metal's d and 0.7 for a metal's p."}, "notes": ["Our DFT code projects the states on free atoms' orbitals, made orthogonal by Löwdin's method, and our own script averages over energy, so counts and shares are approximate.", "A shell's centre is the mean energy of the middle 80% of its filled states, over all its element's atoms, and its marks are the means around their 10% and 90% points. Its count includes its share of the bonds, so a formally empty shell has one too.", "What a shell has below the lowest energy that is counted, as in the 2s bands of N, O and F, is left out, so its count can be short.", "Energies are from the Fermi level, and states are counted down to −12 eV. A shell may have gaps between its marks, so its centre is a mean and needn't be a level. Weight in a distant band can pull a mark far out, and the centre too.", "Densities of states are of both spins, and are converged to about 5%, except beside narrow peaks and in dips. Those at the Fermi level are averaged over about 0.1 eV, so beside a steep edge they take in its tail.", "The rest of the states lies in shells that aren't named, such as most elements' outer s, or in no orbital, as between the atoms. Most metals' empty p shells aren't projected on, so their neighbours' counts and shares take in part of that weight.", "These states are calculated without spin–orbit coupling, which would split Re 5d.", "The remaining notes are on the crystal's structure and ground state.", "Without a U, r²SCAN can turn an insulating oxide or halide with moments into a metal.", "The magnetic orders were compared without spin–orbit coupling, which is strong on Re, and can change which is lowest.", "r²SCAN can give a metal moments that are too large, or that the real one lacks, and can choose the wrong order."], "caution": "The crystal's structure or ground state is in some doubt; see the notes after the results.", "values": {"filled_shells": {"Re 5d": {"electrons_per_atom": 4.4, "centre_eV": -5.09, "lower_mark_eV": -8.6, "upper_mark_eV": -0.3}, "O 2p": {"electrons_per_atom": 4.9, "centre_eV": -5.4, "lower_mark_eV": -8.3, "upper_mark_eV": -3.2}}, "states_at_the_fermi_level_per_eV_per_atom": 0.42, "mean_states_per_eV_per_atom_in_ranges_from_the_fermi_level": {"−1.5 to 0 eV": 0.26, "−0.3 to 0 eV": 0.42, "0 to 0.3 eV": 0.39, "0 to 1.5 eV": 0.38}, "shares_at_the_fermi_level_percent": {"Re 5d": 64, "O 2p": 32, "the rest": 4}, "states_at_the_fermi_level_per_eV_per_atom_of_its_element": {"Re 5d": 1.34, "O 2p": 0.23}}, "structure": {"cell": {"a": 5.067, "c": 13.508}, "sites": [["Li", "6a", 0, 0, 0], ["Re", "6a", 0, 0, 0.2151], ["O", "18b", 0.0512, 0.3379, 0.295]], "relaxed_in": "r²SCAN", "starting_structure": "a calculated one from the Materials Project"}, "ground_state": {"method": "r²SCAN", "program": "our DFT code", "energy_above_hull_meV_per_atom": 65, "magnetic_order": "antiferromagnetic"}, "notes_on_the_results": {"notes": ["Within 1.5 eV of the Fermi level the density of states, per eV and atom and averaged over about 0.1 eV, is highest (0.62) at the upper end of that range. Within 1.5 eV of the Fermi level it is lowest (0.092) at the lower end of that range.", "The remaining notes are on the crystal's structure and ground state.", "In its magnetic order, a distortion strains the crystal by up to 0.4% and shifts atoms by up to 0.02 Å, which is averaged out in the structure that is given."]}, "run_times": {"this_property": ["Our DFT code, r²SCAN single point with density of states (20 atoms, 245 k-points, 1,404-point k-mesh for the density of states, spin-polarised): 1.8 min on 16 vCPUs (AMD EPYC)."]}}